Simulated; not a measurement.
{"formula": "Cu8Ga2Al", "space_group": "C2/m", "property": "relaxed structure and formation energy", "method": {"name": "r²SCAN", "program": "dft", "known_error": "On alloys and other crystals with few anions or none in our tests, it missed measured formation enthalpies by 0.05 eV per atom and volumes by 1.5% on average."}, "notes": ["A learned potential took the relaxation's first steps, and DFT finished it. No distortion of lower symmetry was looked for, except any that an order of spins or orbitals brings, so the crystal may be unstable against one.", "The hull is built from a list of measured and predicted phases of these elements, in the same method. Most of those were relaxed by a learned potential and then loosely by DFT, which in a few left the potential's cell as it was.", "In our tests the cohesive energies of 22 transition metals missed by 0.4 eV per atom on average, and a compound carries its elements' errors in proportion.", "The states at the Fermi level are averaged over about 0.1 eV.", "A label such as Cu1 counts that element's sites, in the structure's order.", "The formation energy is relative to fcc Cu, α-Ga and fcc Al.", "Our list of phases has no other structure of this formula, so none was compared."], "structure": {"cell": {"a": 13.155, "b": 3.671, "c": 5.804, "beta": 106.41}, "sites": [["Cu", "4i", 0.0902, 0, 0.4535], ["Cu", "4i", 0.1794, 0, 0.9147], ["Cu", "4i", 0.3623, 0, 0.8123], ["Cu", "4i", 0.4566, 0, 0.2718], ["Ga", "4i", 0.2784, 0, 0.3505], ["Al", "2a", 0, 0, 0]], "relaxed_in": "r²SCAN", "before_relaxation": {"source": "a calculated one from the Alexandria database", "space_group": "C2/m", "cell": {"a": 13.213, "b": 3.769, "c": 5.84, "beta": 105.77}, "sites": [["Cu", "4i", 0.0905, 0, 0.4529], ["Cu", "4i", 0.1793, 0, 0.9138], ["Cu", "4i", 0.3629, 0, 0.8137], ["Cu", "4i", 0.4567, 0, 0.2714], ["Ga", "4i", 0.2778, 0, 0.3508], ["Al", "2a", 0, 0, 0]]}}, "values": {"formation_energy_eV_per_atom": -0.123, "energy_above_hull_meV_per_atom": 22, "cohesive_energy_eV_per_atom": 3.8, "band_gap_eV": 0.0, "states_at_fermi_level_per_eV_per_atom": 0.28, "unenhanced_sommerfeld_coefficient_mJ_per_K2_per_mol_of_atoms": 0.65, "density_g_per_cm3": 8.33, "volume_Å3_per_atom": 12.22, "magnetic_order": "none", "dimensions_of_bonding": 3, "is_polar": false, "nearest_neighbours_Å": {"Cu–Ga": 2.5, "Cu–Al": 2.55, "Cu–Cu": 2.55}, "neighbours": {"Cu1": "8 Cu at 2.55 to 2.62 Å, 3 Ga (2 at 2.56 and 1 at 2.71 Å) and 1 Al at 2.56 Å [cuboctahedron]", "Cu2": "3 Ga (1 at 2.50 and 2 at 2.56 Å), 1 Al at 2.55 Å and 8 Cu (4 at 2.58, 3 at 2.60 and 1 at 2.64 Å) [cuboctahedron]", "Cu3": "7 Cu at 2.56 to 2.64 Å, 3 Ga at 2.59 Å and 2 Al at 2.59 Å [cuboctahedron]", "Cu4": "1 Ga at 2.51 Å, 9 Cu at 2.55 to 2.62 Å and 2 Al at 2.59 Å [cuboctahedron]", "Ga": "10 Cu at 2.50 to 2.71 Å and 2 Ga at 2.77 Å [cuboctahedron]", "Al": "12 Cu (2 at 2.55, 2 at 2.56 and 8 at 2.59 Å) [cuboctahedron]"}, "shortest_distances_of_other_pairs_Å": {"Ga–Al": 3.65, "Al–Al": 3.67}, "lowest_mixture_of_other_formulas": [{"formula": "Cu9Ga4", "space_group": "P-43m", "share_of_atoms": 0.394, "formation_energy_eV_per_atom": -0.118, "structure_is_from": "the Materials Project"}, {"formula": "Cu3Al", "space_group": "Pmmn", "share_of_atoms": 0.364, "formation_energy_eV_per_atom": -0.199, "structure_is_from": "the Materials Project"}, {"formula": "Cu3Ga", "space_group": "P6_3/mmc", "share_of_atoms": 0.242, "formation_energy_eV_per_atom": -0.105, "structure_is_from": "the Materials Project"}], "energy_above_that_mixture_meV_per_atom": 22}, "notes_on_the_results": {"notes": ["The relaxed crystal is itself among the listed phases, one from Alexandria.", "No lower state came from starting with parallel spins."]}, "run_times": {"relaxation_and_ground_state": ["The learned potential PET-MAD, first guess at the structure, which DFT may not use (11 atoms): 14 s on 4 vCPUs (AMD EPYC).", "r²SCAN single point, 2 runs (11 atoms): 22 s (240 k-points, light settings) and 43 s (72 k-points, spin-polarised) on 4 vCPUs (Intel Xeon).", "r²SCAN single point, 3 runs (11 atoms): from 14 s (240 k-points, spin-polarised, light settings) to 39 s (768 k-points) on 16 vCPUs (Intel Xeon), summing to 87 s.", "r²SCAN relaxation (11 atoms, 336 k-points, 7 steps): 83 s on 16 vCPUs (Intel Xeon).", "r²SCAN single point with band energies (11 atoms, 405 k-points, bands at 432 k-points): 39 s on 16 vCPUs (Intel Xeon).", "Together these used 61 vCPU-minutes."]}}